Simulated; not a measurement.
{"formula": "W2MoSe4S2", "space_group": "P3m1", "property": "band gap", "method": {"name": "HSE06, without phonons or spin–orbit coupling, but for the values that name the coupling", "program": "dft", "known_error": "In our tests on 150 semiconductors to which it gave 1 to 4 eV, HSE06 missed the measured gap by 0.3 eV on average, and was up to about 1 eV too narrow in ionic ones."}, "notes": ["The change that spin–orbit coupling makes to the gap is from HSE06 made self-consistent with it.", "In our tests on 16 gaps under 4 eV, HSE06 with the coupling was 0.2 eV narrower than measured on average, and it can be 1 eV narrower in an ionic crystal."], "structure": {"cell": {"a": 3.254, "c": 19.984}, "sites": [["W", "1a", 0, 0, 0], ["W", "1b", "1/3", "2/3", 0.32], ["Mo", "1a", 0, 0, 0.6505], ["Se", "1a", 0, 0, 0.2358], ["Se", "1a", 0, 0, 0.4042], ["Se", "1b", "1/3", "2/3", 0.5667], ["Se", "1b", "1/3", "2/3", 0.7344], ["S", "1b", "1/3", "2/3", 0.0768], ["S", "1b", "1/3", "2/3", 0.9232]], "relaxed_in": "r²SCAN+rVV10", "starting_structure": "a calculated one from the Alexandria database"}, "values": {"band_gap_eV": 1.1, "gap_type": "indirect", "valence_top_at": "A", "conduction_bottom_at": "K", "least_direct_gap_eV": 1.16, "least_direct_gap_at": "H", "band_gap_with_spin_orbit_eV": 0.85, "gap_type_with_spin_orbit": "direct, or nearly so", "least_direct_gap_with_spin_orbit_eV": 0.85}, "ground_state": {"method": "r²SCAN+rVV10", "program": "dft", "energy_above_hull_meV_per_atom": 21, "band_gap_eV": 0.77, "band_gap_with_spin_orbit_eV": 0.64, "magnetic_order": "none"}, "run_times": {"this_property": ["HSE06 single point with band energies, 2 runs (9 atoms, bands at 3 k-points): 22 s (25 k-points) and 59 s (144 k-points) on 16 vCPUs (AMD EPYC).", "HSE06 single point (9 atoms, 144 k-points): 68 s on 16 vCPUs (AMD EPYC).", "HSE06+SOC single point with band energies (9 atoms, 25 k-points, bands at 3 k-points): 2.2 min on 16 vCPUs (AMD EPYC).", "Together these used 75 vCPU-minutes."]}}